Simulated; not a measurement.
{"formula": "V2C", "space_group": "Pbcn", "property": "relaxed structure and ground state", "method": {"name": "optB88-vdW", "program": "VASP 6.6.1", "in_general": "The crystal is relaxed with density functional theory in VASP, a plane-wave PAW code, using optB88-vdW, a nonlocal van der Waals functional, with spin. DFT starts from a learned potential's guess (PET-MAD or PET-OMat) where that lies near the starting structure, and from the starting structure too where the guess goes far. A few collinear magnetic orders are tried wherever a moment survives, and the relaxation keeps the starting symmetry unless such an order lowers it. All this is at 0 K, for perfectly ordered crystals, without zero-point energy, spin–orbit coupling or a Hubbard U. VASP gives the energies, forces and stresses, and our own optimiser moves the atoms and the cell, with the stress corrected for the finite cutoff."}, "values": {"volume_Å3_per_atom": 10.9, "density_g_per_cm3": 5.78, "formation_energy_eV_per_atom": -0.516, "band_gap_eV": 0.0, "magnetic_order": "none"}, "structure": {"cell": {"a": 4.527, "b": 5.747, "c": 5.028}, "sites": [["V", "8d", 0.2431, 0.1169, 0.076], ["C", "4c", 0, 0.3736, 0.25]], "relaxed_in": "optB88-vdW", "starting_structure": "a measured one from the Crystallography Open Database", "before_relaxation": {"space_group": "Pbcn", "cell": {"a": 4.567, "b": 5.744, "c": 5.026}, "sites": [["V", "8d", 0.247, 0.132, 0.079], ["C", "4c", 0, 0.38, 0.25]]}}, "measured": ["Measured at an unlisted temperature: a = 4.567 Å, b = 5.744 Å and c = 5.026 Å (Dopovidi Akademii Nauk Ukrains'koi RSR, Seriya A: Fiziko-Matematichni Ta Tekhnichni Nauki 41, 387, 1979; COD 1533881). The relaxed volume is 0.8% smaller. In the measured cell, the relaxed fractional coordinates put every atom within 0.09 Å of its measured place."], "notes_on_the_results": {"notes": ["Relaxed V₂C: space group Pbcn, 12 atoms in the primitive cell, 10.90 Å³ per atom, 5.78 g/cm³", "Neighbours: V has 3 C (1 at 2.01, 1 at 2.02 and 1 at 2.04 Å) and 12 V at 2.69 to 2.94 Å. C has 6 V (2 at 2.01, 2 at 2.02 and 2 at 2.04 Å) [CV₆ octahedron, angles 87 to 93°].", "Formation energy: −0.516 eV per atom, from bcc V (space group Im-3m) and graphite (space group P6_3/mmc).", "Magnetism: no moments. No lower state came from starting with parallel or opposed spins.", "Band gap (optB88-vdW): none, so it is a metal. The density of states at the Fermi level, averaged over about 0.1 eV, is 0.55 per eV per atom."]}, "run_times": {"this_calculation": ["VASP, optB88-vdW single point, 10 runs (12 atoms): from 57 s (36 k-points, spin-polarised, light settings) to 2.7 min (200 k-points, spin-polarised, light settings) on 16 vCPUs, summing to 21 min.", "The learned potential PET-OMat, finite-difference Hessian to precondition DFT's relaxation (12 atoms): 8 s on 4 vCPUs (AMD EPYC).", "VASP, optB88-vdW relaxation (12 atoms, 160 k-points, 4 steps): 5.0 min on 16 vCPUs (Intel Xeon).", "VASP, optB88-vdW single point with band energies (12 atoms, 350 k-points, bands at 174 k-points): 4.2 min on 16 vCPUs (AMD EPYC).", "Together these used 7.9 vCPU-hours."]}}